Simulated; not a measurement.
{"fragment": "Ti(N(CH3)2)Cp", "formula": "TiC7H11N", "abbreviations": {"Cp": "cyclopentadienyl, C5H5"}, "face": "γ-TiAl(110)", "about": "Part of a network of reactions for the thermal atomic layer deposition of TiAl on itself. The slab was cut from the crystal at rev-vdW-DF2's lattice (a = 2.808, c = 4.064 Å), and is 8.4 Å thick, with its lowest 57% of atoms held and Al outermost. Its indices are those of the usual four-atom cell, whose a is √2 times that one. In rev-vdW-DF2 it had the lowest surface energy, by only 1 to 3%, of 8 endings of 5 low-index faces that aren't polar, each in its smallest cell, at chemical potentials midway between those of the film's equilibria with its two neighbouring solids. In rev-vdW-DF2's tests of this slab with Cl, CO and an adatom, a finer k-mesh than the energies' moved an energy of adsorption by up to 0.02 eV (1.3%), a wider cell (where the site was the same) by 0.02 eV (1.4%), and more held layers by 0.09 eV (6.0%), where the percentages are of those energies' mean size. The film is taken to be this form of the crystal, though it may grow in another, or be amorphous. The clean slab has no moment in rev-vdW-DF2, but r²SCAN+rVV10 has a magnetic state that is 5 meV an atom lower, which isn't used.", "method": "Plane-wave PAW DFT. rev-vdW-DF2 made the structures and vibrations, from starts that learned potentials proposed, and r²SCAN+rVV10, optB88-vdW and RPBE are single points on those structures. optB88-vdW is close kin to rev-vdW-DF2, so their agreement shows little, and RPBE has no dispersion, so it binds large fragments too weakly. A star marks what is adsorbed. Each fragment is alone in its cell on a clean face, where a film that grows is crowded and rough. Energies are electronic, with no zero-point energy unless they say so. The slab is Al48Ti36, with its lowest 48 atoms held, in a cell of 1.37 nm² by 25 Å, with a dipole correction. Its k-mesh is 2×2 shifted for structures and 3×3 for energies, which are extrapolated from a Gaussian smearing of 0.2 eV. Each energy had a search for lower electronic states. rev-vdW-DF2's also tested for a magnet, and the other methods have spin only where it found one. Free molecules and solids were relaxed in rev-vdW-DF2 too, in cells and meshes of their own, and each method has one cutoff for them and the slab. Atoms count as bonded within 1.22 times the sum of their covalent radii plus 0.1 Å, and hollows of different stacking aren't told apart. Wavenumbers are with the slab held still, so by the reduced mass the stretch of a bond to one of its atoms is too low, by up to about half where that atom is much the lighter.", "search": "The learned potential PET-MAD relaxed 112 starts, which were made by docking it at random sites. It then tried 96 changes to the lowest. Another learned potential relaxed 144 more starts. DFT relaxed 4 of the proposed structures.", "known_errors": ["Against 9 binding energies of H, O and small molecules on Ru, Rh and Ir, derived from measurements, the mean absolute error was 0.33 eV (29% of the mean size) in rev-vdW-DF2, 0.49 (43%) in r²SCAN+rVV10, 0.33 (29%) in optB88-vdW and 0.29 (25%) in RPBE. In rev-vdW-DF2, all of them were too strong. RPBE's error is mostly that of NH₃ and two alkanes, which it binds too weakly or not at all. In rev-vdW-DF2, 7 differences between them of over 0.2 eV (0.61 on average) were 25% off, and 100% had the right sign. So rev-vdW-DF2 missed our pass mark (0.2 eV and 25%, with differences under 50% off and 85% right in sign). Trends between faces are barely tested. No measured case had a halogen, a precursor or a large ligand, or was on Mo or a compound.", "In all 26 whole reactions that were checked against tabulated enthalpies (of metal halides, carbonyls and RuO₄), all four methods put the way from the gaseous precursor to the film too far uphill, by a mean 1.6 to 1.9 eV a molecule (47% to 57% of the mean size). Their spread doesn't show this error, and how it's shared among the steps is unknown.", "A random 75 early fragments were searched again, about three times as hard and from another seed. In rev-vdW-DF2 that found a state over 0.1 eV lower (3% of a mean formation energy) in 6 of them, by at most 0.8 eV. The larger ones among them had had about 50 to 65 starts on PET-MAD, where later ones have 112."], "first_starts_that_became_something_else_on_PET-MAD": {"TiH(cyclo[CCHCHCHCH])(N(CH3)2)*": 11, "TiH2(cyclo[CCCHCHCH])(N(CH3)2)*": 1}, "formation_energy_eV": {"reaction": "Ti(solid) + 7 CH4(g) + NH3(g) → Ti(N(CH3)2)(Cp)* + 10 H2(g)", "rev-vdW-DF2": 4.58, "r²SCAN+rVV10": 5.3, "optB88-vdW": 4.43, "RPBE": 6.85, "range": "2.42 eV, 46% of their mean size (0.87 eV without RPBE)", "signs": "agree"}, "in_rev-vdW-DF2": {"bonded": "Ti to 4 Al and 1 Ti; N to 1 Al", "bonds_to_the_slab_Å": {"Ti1–Ti(s)": [2.82], "Ti1–Al(s)": [2.84, 2.84, 2.94, 2.95], "N6–Al(s)": [1.97]}, "own_bonds_Å": {"Ti1–N6": 2.19, "C2–N6": 1.47, "N6–C7": 1.47, "Ti1–C11": 2.37, "Ti1–C13": 2.38, "C11–C13": 1.41, "Ti1–C15": 2.42, "C13–C15": 1.43, "Ti1–C17": 2.43, "C15–C17": 1.43, "Ti1–C19": 2.39, "C11–C19": 1.43, "C17–C19": 1.41}, "bader_charge_e": -0.18, "bader_charges_e": {"Ti1": 1.18, "C2": 0.29, "N6": -1.35, "C7": 0.31, "C11": -0.12, "C13": -0.16, "C15": -0.24, "C17": -0.14, "C19": -0.14}, "work_function_eV": {"clean": 4.29, "with_it": 3.72}, "d_band_centre_of_the_bonded_atoms_when_clean_eV": 1.13, "moment_of_the_cell_μB": 0.72, "largest_move_of_a_slab_atom_Å": 0.16, "structure_Å": "Ti1 0.00 0.00 1.52; C2 1.04 -2.64 2.66; H3 0.13 -2.95 2.12; H4 1.77 -3.47 2.60; H5 0.79 -2.50 3.73; N6 1.59 -1.41 2.07; C7 2.74 -0.98 2.88; H8 3.51 -1.78 2.91; H9 2.45 -0.75 3.92; H10 3.21 -0.08 2.44; C11 -0.19 0.12 3.88; H12 0.27 -0.64 4.50; C13 -1.51 0.09 3.37; H14 -2.25 -0.68 3.54; C15 -1.71 1.30 2.64; H16 -2.68 1.66 2.28; C17 -0.50 2.06 2.71; H18 -0.33 3.03 2.23; C19 0.44 1.33 3.46; H20 1.46 1.64 3.68; Ti(s) -0.04 -0.06 -1.30; Al(s) 2.00 -1.48 0.15; Al(s) -2.11 -1.46 0.07; Al(s) 2.00 1.36 0.04; Al(s) -2.13 1.30 -0.03"}, "doubts": ["Some of these results are doubtful; see the notes after them."], "notes_on_the_results": {"doubts": ["It has a moment, but r²SCAN+rVV10 would make the whole slab a magnet. So that method ran without spin, and its energy includes rev-vdW-DF2's change with spin, of -0.02 eV.", "It has a moment in RPBE that differs from rev-vdW-DF2's by over 2 μB, so that energy may include the slab's own magnetism."]}, "run_times": ["a search for a fragment's poses with the learned potential PET-MAD (104 atoms): 843 s on 16 vCPUs (AMD EPYC).", "relaxations with a learned potential, and not DFT (104 atoms): 37 s on one shared H100.", "rev-vdW-DF2 relaxation of a slab, 5 runs (84 to 104 atoms): 24 to 543 s each on 16 vCPUs (AMD EPYC, Intel Xeon).", "rev-vdW-DF2 single point on a slab, with a search for lower electronic states, 3 runs (84 to 104 atoms): 22 to 260 s each on 16 vCPUs (AMD EPYC, Intel Xeon).", "r²SCAN+rVV10 single point on a slab, with a search for lower electronic states, 2 runs (84 to 104 atoms): 85 to 240 s each on 16 vCPUs (AMD EPYC, Intel Xeon).", "optB88-vdW single point on a slab, with a search for lower electronic states (84 atoms): 35 s on 16 vCPUs (AMD EPYC).", "RPBE single point on a slab, with a search for lower electronic states (84 atoms): 26 s on 16 vCPUs (AMD EPYC).", "rev-vdW-DF2 single point on a slab, with a search for lower electronic states (104 atoms): 182 s on 32 vCPUs (Intel Xeon).", "rev-vdW-DF2 force constants of an adsorbate by finite differences in the DFT code, 4 runs (104 atoms): 569 to 1,000 s each on 16 vCPUs (AMD EPYC, Intel Xeon).", "optB88-vdW single point on a slab, with a search for lower electronic states (104 atoms): 160 s on 32 vCPUs (AMD EPYC).", "RPBE single point on a slab, with a search for lower electronic states (104 atoms): 270 s on 32 vCPUs (Intel Xeon)."]}